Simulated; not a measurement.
{"fragment": "NiCl", "formula": "NiCl", "covered_by": "H*, 3 in the cell, or 2.6 a nm²", "face": "NiSi(111)", "about": "Part of a network of reactions for the thermal atomic layer deposition of NiSi on itself. The slab was cut from the crystal at rev-vdW-DF2's lattice (a = 5.156, b = 3.364, c = 5.600 Å), and is 8.2 Å thick, with its lowest 57% of atoms held and Ni and Si outermost. In rev-vdW-DF2 it had the lowest surface energy, by only 1 to 3%, of 39 endings of 9 low-index faces that aren't polar, each in its smallest cell, at chemical potentials midway between those of the film's equilibria with its two neighbouring solids. In rev-vdW-DF2's tests of this slab with Cl, CO and an adatom, a finer k-mesh than the energies' moved an energy of adsorption by up to 0.01 eV (0.8%), a wider cell (where the site was the same) by 0.009 eV (0.7%), and more held layers by 0.03 eV (2.3%), where the percentages are of those energies' mean size.", "method": "Plane-wave PAW DFT in our DFT code. rev-vdW-DF2 made the structures and vibrations, from starts that learned potentials proposed, and r²SCAN+rVV10, optB88-vdW and RPBE are single points on those structures. optB88-vdW is close kin to rev-vdW-DF2, so their agreement shows little. RPBE has no dispersion, so it binds large fragments too weakly, to the slab and to each other. A star marks what is adsorbed. Energies are electronic, with no zero-point energy unless they say so. PET-MAD ran with D3 dispersion. The slab is Ni42Si48, with its lowest 51 atoms held, in a cell of 1.16 nm² by 22.5 Å, with a dipole correction. Its k-mesh is 2×2 shifted for structures and 3×3 shifted for energies, which are extrapolated from a Gaussian smearing of 0.2 eV. Each energy had a search for lower electronic states. rev-vdW-DF2's also tested for a magnet, and the other methods have spin only where it found one. In a bond or a structure the slab's atoms are marked (s) and the layer's (l), and z is from the slab's highest atom under the layer alone. Atoms count as bonded within 1.22 times the sum of their covalent radii plus 0.1 Å, and hollows of different stacking aren't told apart. Wavenumbers are with the slab held still, so by the reduced mass the stretch of a bond to one of its atoms is too low, by up to about half where that atom is much the lighter. The layer is held still too, so the stretch of a heavy atom's bond to one of its light atoms can be several times too low. The layer's copies are spectators, and whatever the equation names is added to them. Every structure has that same count, which stay whole on the slab but are arranged anew, and its energy is taken against the layer alone, as its own search arranged it, which needn't be the lowest way. What is added can squeeze the spectators into the rest of a small cell, which can cost more than on a wide face at this coverage. Only a metal atom that is added, bare or in a complex, may bond to spectators, and not if one of its ligands is their like. Any other bond to one counts as another species, and so as another step. Whether such a layer would form, or last at a process's temperature, isn't tested here.", "the_layer_alone_in_rev-vdW-DF2": {"copies_by_their_bonds": {"H to 1 Si": 3}}, "known_errors": ["Against 9 binding energies of H, O and small molecules on Ru, Rh and Ir, derived from measurements, the mean absolute error was 0.33 eV (29% of the mean size) in rev-vdW-DF2, 0.49 (43%) in r²SCAN+rVV10, 0.33 (29%) in optB88-vdW and 0.29 (25%) in RPBE. In rev-vdW-DF2, all of them were too strong. RPBE's error is mostly that of NH₃ and two alkanes, which it binds too weakly or not at all. In rev-vdW-DF2, 7 differences between them of over 0.2 eV (0.61 on average) were 25% off, and 100% had the right sign. So rev-vdW-DF2 missed our pass mark (0.2 eV and 25%, with differences under 50% off and 85% right in sign). Trends between faces are barely tested. No measured case had a halogen, a precursor or a large ligand, or was on Mo or a compound.", "In all 26 whole reactions that were checked against tabulated enthalpies (of metal halides, carbonyls and RuO₄), all four methods put the way from the gaseous precursor to the film too far uphill, by a mean 1.6 to 1.9 eV a molecule (47% to 57% of the mean size). Their spread doesn't show this error, and how it's shared among the steps is unknown.", "That check is of clean faces. Among spectators only two values were checked, water's binding among O on Ru and CO's barrier to burning among O on Rh (with 0.44 of a layer, against the measured 0.5), and the mean absolute error was 0.18 eV (20% of the mean size) in rev-vdW-DF2, 0.33 (37%) in r²SCAN+rVV10, 0.18 (21%) in optB88-vdW and 0.27 (30%) in RPBE. These are too few for a pass.", "A lower arrangement may exist. A fragment that is no step's reactant has seldom had such a start.", "Of 161 random states and tops on covered faces, a search twice as long from another seed found one lower by over 0.1 eV for 29 (18%), by 1.12 eV at most, and only a higher one for 25. It found one for 1 of the 2 that had none.", "In 14 random cases with no spin in the narrower cells, VASP's r²SCAN+rVV10 gave the saddles' heights over their two ends within 0.008 eV of this program's on average (1.0% of their mean size), and 0.04 eV at worst."], "search": "The learned potential PET-MAD relaxed 62 starts, and then 32 changes to the lowest. Some were set aside, as it broke up (1 start). Another learned potential relaxed the lowest again. DFT relaxed 5 of the proposed structures.", "reaction": "Ni(solid) + HCl(g) → NiCl* + 0.5 H2(g)", "its_energy_eV": {"covered": {"rev-vdW-DF2": -1.58, "r²SCAN+rVV10": -1.72, "optB88-vdW": -1.58, "RPBE": -1.24, "range": "0.48 eV, 31% of their mean size (0.14 eV without RPBE)", "signs": "agree"}, "clean": {"rev-vdW-DF2": -1.9, "r²SCAN+rVV10": -2.05, "optB88-vdW": -1.91, "RPBE": -1.61}}, "rise_from_the_clean_face_eV": {"rev-vdW-DF2": 0.32, "r²SCAN+rVV10": 0.34, "optB88-vdW": 0.33, "RPBE": 0.37, "range": "0.05 eV, 15% of their mean size (0.02 eV without RPBE)", "signs": "agree"}, "in_rev-vdW-DF2": {"bonded": "Ni to 2 Ni and 3 Si; Cl to 1 Si", "bonded_on_the_clean_face": "Ni to 2 Ni and 3 Si; Cl to 1 Si", "bonds_to_the_slab_Å": {"Ni1–Si(s)": [2.23, 2.25, 2.38], "Ni1–Ni(s)": [2.5, 2.55], "Cl2–Si(s)": [2.22]}, "own_bonds_Å": {"Ni1–Cl2": 2.31}, "bader_charge_e": -0.8, "bader_charges_e": {"Ni1": -0.15, "Cl2": -0.64}, "work_function_eV": {"the_layer_alone": 4.91, "with_it": 4.97}, "to_the_nearest_spectators_Å": ["Ni1–H(l) 4.39", "Ni1–H(l) 5.19", "Cl2–H(l) 6.30"], "structure_Å": "Ni1 0.00 0.00 0.44; Cl2 1.53 -0.58 2.07; Ni(s) 1.30 0.95 -1.48; Si(s) -0.75 1.85 -0.60; Si(s) -1.10 -1.82 -0.22; Ni(s) -2.41 0.12 -0.37; Si(s) 2.22 -0.72 -0.04; H(l) -3.52 2.41 1.46; H(l) -5.13 -0.35 1.17; H(l) 6.94 -3.75 1.46"}, "run_times": ["a search for a fragment's layers with the learned potential PET-MAD (117 atoms): 1,780 s on 16 vCPUs (AMD EPYC).", "anneals by molecular dynamics, and relaxations with a learned potential, and not DFT (93 atoms): 86 s on one shared H100.", "relaxations with a learned potential, and not DFT, 2 runs (93 to 95 atoms): 1 s each on one shared H100.", "rev-vdW-DF2 relaxation of a slab in our DFT code, 10 runs (93 to 95 atoms): 55 to 96 s each on 16 vCPUs (AMD EPYC).", "rev-vdW-DF2 single point on a slab in our DFT code, with a search for lower electronic states, 3 runs (93 to 95 atoms): 102 to 257 s each on 16 vCPUs (AMD EPYC, Intel Xeon).", "a search for a fragment's poses with the learned potential PET-MAD (92 atoms): 144 s on 16 vCPUs (AMD EPYC).", "a search for a fragment's poses among spectators with the learned potential PET-MAD (95 atoms): 181 s on 16 vCPUs (AMD EPYC).", "r²SCAN+rVV10 single point on a slab in our DFT code, with a search for lower electronic states, 2 runs (93 to 95 atoms): 174 to 249 s each on 16 vCPUs (AMD EPYC, Intel Xeon).", "optB88-vdW single point on a slab in our DFT code, with a search for lower electronic states, 2 runs (93 to 95 atoms): 53 to 67 s each on 16 vCPUs (AMD EPYC).", "RPBE single point on a slab in our DFT code, with a search for lower electronic states, 2 runs (93 to 95 atoms): 43 to 49 s each on 16 vCPUs (AMD EPYC, Intel Xeon).", "rev-vdW-DF2 force constants of an adsorbate by finite differences in our DFT code (95 atoms): 177 s on 16 vCPUs (AMD EPYC)."]}